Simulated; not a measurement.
{"formula": "TlAgHg2S4", "space_group": "I-42m", "property": "band gap", "method": {"name": "HSE06, without phonons or spin–orbit coupling, but for the values that name the coupling", "program": "dft", "known_error": "In our tests on 80 compounds of Cu or Ag, HSE06 missed the measured gap by 0.35 eV on average, and was usually too narrow."}, "notes": ["The change that spin–orbit coupling makes to the gap is from HSE06 made self-consistent with it.", "The remaining notes are on the crystal's structure and ground state.", "r²SCAN+rVV10 puts Cu's and Ag's filled d levels too high, so such a compound's gap is typically 0.6 to 1.1 eV too narrow, and can close."], "caution": "Some of these results are doubtful; see the notes after them.", "structure": {"cell": {"a": 5.9, "c": 11.692}, "sites": [["Tl", "2a", 0, 0, 0], ["Ag", "2b", 0, 0, 0.5], ["Hg", "4d", 0, 0.5, 0.25], ["S", "8i", 0.2476, 0.2476, 0.3763]], "relaxed_in": "r²SCAN+rVV10", "starting_structure": "a calculated one from the Alexandria database"}, "values": {"band_gap_eV": 0.38, "gap_type": "direct", "valence_top_at": "Γ", "conduction_bottom_at": "Γ", "least_direct_gap_eV": 0.38, "band_gap_with_spin_orbit_eV": 0.37, "least_direct_gap_with_spin_orbit_eV": 0.37}, "ground_state": {"method": "r²SCAN+rVV10", "program": "dft", "energy_above_hull_meV_per_atom": 36, "band_gap_eV": 0.0, "band_gap_with_spin_orbit_eV": 0.0, "magnetic_order": "none"}, "notes_on_the_results": {"notes": ["In so narrow a gap the coupling may have inverted the bands, which this calculation doesn't check."]}, "run_times": {"this_property": ["HSE06 single point with band energies, 3 runs (8 atoms, 75 k-points): from 28 s (bands at 1 k-point) to 67 s (bands at 3 k-points) on 16 vCPUs (Intel Xeon), summing to 2.1 min.", "HSE06 single point (8 atoms, 75 k-points): 20 s on 16 vCPUs (Intel Xeon).", "HSE06+SOC single point with band energies, 3 runs (8 atoms, 75 k-points): from 3.2 min (bands at 1 k-point) to 5.9 min (bands at 3 k-points) on 16 vCPUs (Intel Xeon), summing to 14 min.", "Together these used 4.3 vCPU-hours."]}}